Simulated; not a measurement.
{"formula": "Bi1.278In0.722Se3", "space_group": "R-3m", "property": "random alloy", "of": {"alloy": "(Bi1-xInx)2Se3", "x": 0.361}, "method": {"name": "r²SCAN+rVV10 on a special quasirandom cell of 90 atoms, at 0 K and without the entropy of mixing; the gap is HSE06's without spin–orbit coupling, self-consistent on one k-point, plus what a dense mesh adds in the end members, and with degenerate band edges averaged", "program": "The DFT code, and icet 4.0 for the arrangement", "known_error": "We have no test on such alloys, and in our tests on seven alloys with a gap and no moments, whose interaction parameters were between 0 and 0.25 eV, those lay 0.03 eV from measured or fitted values on average, usually above."}, "notes": ["The distances are means over each shared site's 6 nearest atoms.", "The formation energy is relative to rhombohedral Bi, fcc In and trigonal Se."], "caution": "Some of these results are doubtful; see the notes after them.", "structure": {"cell": {"a": 4.076, "c": 29.054}, "sites": [[{"Bi": 0.639, "In": 0.361}, "6c", 0, 0, 0.3987], ["Se", "3a", 0, 0, 0], ["Se", "6c", 0, 0, 0.2169]], "relaxed_in": "r²SCAN+rVV10", "starting_structure": "one between the relaxed Bi2Se3 and In2Se3, both begun in the structure of Bi2Se3, which is a measured one from the Crystallography Open Database"}, "values": {"band_gap_eV": null, "end_members_gaps_in_this_structure_eV": {"Bi2Se3": 0.82, "In2Se3": 0.59}, "mixing_energy_meV_per_atom": 4.1, "interaction_parameter_eV_per_shared_site": 0.045, "formation_energy_eV_per_atom": -0.514, "density_g_per_cm3": 6.99, "volume_Å3_per_atom": 27.87, "volume_above_vegards_law_percent": 0.5, "mean_nearest_neighbour_distances_Å": {"Bi–Se": 2.96, "In–Se": 2.82}}, "ground_state": {"method": "r²SCAN+rVV10", "program": "dft", "energy_above_hull_meV_per_atom": 9}, "notes_on_the_results": {"notes": ["Its gap in HSE06 has no value. Taken as they stand, this cell's levels give 1.39 eV, but that is 0.6 eV above the line between the end members' gaps, which may come from a distortion that they weren't free to make, or from so small a cell's lack of the clusters that would narrow it.", "By a learned potential, In2Se3 would distort in this structure and gain 17 meV per atom. Its energy and volume leave that out, while the alloy's cell was free to distort, so the mixing energy may be too low, and the departure from Vegard's law may be the distortion's.", "Among measured and predicted phases the hull is of Bi2Se3 (R-3m) and In2Se3 (I4_1/amd), and lies 5 meV per atom below the end members in this structure, from which the mixing energy is taken.", "The structure is the supercell's average, in Bi2Se3's symmetry, and the atoms lie up to 0.26 Å from its sites. A learned potential took the relaxation's first steps, and DFT finished it."]}, "run_times": {"this_property": ["r²SCAN+rVV10 single point, 4 runs (5 atoms, 100 k-points): from 5 s to 9 s (spin-polarised) on 4 vCPUs, summing to 29 s.", "r²SCAN+rVV10 relaxation, 2 runs (5 atoms): 16 s (338 k-points, 6 steps) and 17 s (121 k-points, 7 steps) on 4 vCPUs (Intel Xeon).", "r²SCAN+rVV10 single point with band energies, 2 runs (5 atoms, 200 k-points): 4 s (bands at 7 k-points) and 8 s (bands at 104 k-points) on 4 vCPUs (AMD EPYC 9R45).", "r²SCAN+rVV10+SOC single point with band energies (5 atoms, 100 k-points, bands at 9 k-points): 8 s on 4 vCPUs (AMD EPYC 9R45).", "r²SCAN+rVV10+SOC single point with density of states (5 atoms, 121 k-points, 968-point k-mesh for the density of states): 62 s on 16 vCPUs (AMD EPYC).", "The learned potential PET-MAD, first guess at the structure, which DFT may not use (5 atoms): 10 s on 4 vCPUs (AMD EPYC).", "r²SCAN+rVV10 relaxation, 3 runs (5 atoms): from 8 s (100 k-points, 4 steps) to 14 s (169 k-points, 7 steps) on 4 vCPUs (AMD EPYC), summing to 31 s.", "r²SCAN+rVV10 relaxation, 2 runs: 11 s (5 atoms, 392 k-points, 4 steps) and 4.4 min (90 atoms, 2×2×2 k-mesh, 9 steps) on 16 vCPUs (AMD EPYC).", "r²SCAN+rVV10 single point with band energies, 4 runs (5 atoms): from 6 s (18 k-points, bands at 7 k-points) to 11 s (242 k-points, bands at 105 k-points) on 4 vCPUs (AMD EPYC), summing to 31 s.", "r²SCAN+rVV10 single point with band energies (90 atoms, 1 k-point, bands at 10 k-points): 1.8 min on 16 vCPUs (AMD EPYC).", "The learned potential PET-MAD, relaxations of the shaken end members, with the choice of their supercell (90 atoms): 2.6 min on 4 vCPUs (AMD EPYC).", "HSE06 single point with band energies, 4 runs (5 atoms, bands at 7 k-points): from 17 s to 27 s (both of those: 121 k-points) on 16 vCPUs (AMD EPYC), summing to 90 s.", "icet and the learned potential PET-MAD, search for a special quasirandom structure, and its relaxation to start DFT from (90 atoms): 86 s on 4 vCPUs (AMD EPYC).", "r²SCAN+rVV10 single point, 2 runs (5 atoms, 144 k-points): 9 to 11 s each on 4 vCPUs (AMD EPYC).", "r²SCAN+rVV10+SOC single point with band energies, 2 runs (5 atoms, 18 k-points, bands at 7 k-points): 11 to 13 s each on 4 vCPUs (AMD EPYC).", "r²SCAN+rVV10+SOC single point with band energies (90 atoms, 1 k-point, bands at 1 k-point): 2.2 min on 16 vCPUs (AMD EPYC).", "HSE06 single point with unfolded bands (90 atoms, 1 k-point, bands at 3 k-points): 44 min on 32 vCPUs (AMD EPYC).", "Together these used 27 vCPU-hours.", "Of these, the runs added for a random alloy's supercell (methods run: r²SCAN+rVV10, a learned potential, HSE06, r²SCAN+rVV10+SOC) used 27 vCPU-hours.", "A calculation may also rest on runs that weren't added for it.", "Its runs, timed or not, include those on its pure end members."]}}